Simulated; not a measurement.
{"formula": "AgP2", "space_group": "P2_1/c", "property": "relaxed structure and formation energy", "method": {"name": "r²SCAN", "program": "dft", "known_error": "On compounds other than oxides and halides in our tests, it missed measured formation enthalpies by 0.06 eV per atom and volumes by 1.6% on average. Its competing phases and elements may have used any of our builds. Put on one zero, their energies agreed within 0.13 meV per atom in nine of ten, but about one magnetic run in fifty ended in another state."}, "notes": ["A learned potential took the relaxation's first steps, and DFT finished it. No distortion of lower symmetry was looked for, except any that an order of spins or orbitals brings, so the crystal may be unstable against one.", "The hull is built from a list of measured and predicted phases of these elements, in the same method. Most of those were relaxed by a learned potential and then loosely by DFT, which in a few left the potential's cell as it was.", "In our tests the cohesive energies of 22 transition metals missed by 0.4 eV per atom on average, and a compound carries its elements' errors in proportion.", "A label such as P1 counts that element's sites, in the structure's order.", "The formation energy is relative to fcc Ag and black P (measured enthalpies usually start from red P or else from white P, which lies higher).", "Our list of phases has no other structure of this formula, so none was compared."], "structure": {"cell": {"a": 6.212, "b": 5.083, "c": 7.842, "beta": 113.36}, "sites": [["Ag", "4e", 0.142, 0.0494, 0.4016], ["P", "4e", 0.276, 0.7298, 0.6998], ["P", "4e", 0.4114, 0.0942, 0.0843]], "relaxed_in": "r²SCAN", "before_relaxation": {"source": "a measured one from the Crystallography Open Database", "space_group": "P2_1/c", "cell": {"a": 6.217, "b": 5.059, "c": 7.806, "beta": 113.48}, "sites": [["Ag", "4e", 0.1368, 0.0496, 0.3967], ["P", "4e", 0.2771, 0.7312, 0.6989], ["P", "4e", 0.4102, 0.0953, 0.0828]]}}, "values": {"formation_energy_eV_per_atom": -0.05, "energy_above_hull_meV_per_atom": 0, "cohesive_energy_eV_per_atom": 3.26, "band_gap_eV": 0.81, "gap_is_direct": false, "least_direct_gap_eV": 0.89, "density_g_per_cm3": 4.96, "volume_Å3_per_atom": 18.95, "magnetic_order": "none", "dimensions_of_bonding": 3, "is_polar": false, "nearest_neighbours_Å": {"P–P": 2.2, "Ag–P": 2.5}, "neighbours": {"Ag": "4 P (2 at 2.50, 1 at 2.65 and 1 at 2.69 Å) and 1 Ag at 2.81 Å [AgP₄, with angles of 92 to 126°]", "P1": "2 P at 2.20 Å (105° apart) and 3 Ag (1 at 2.50, 1 at 2.65 and 1 at 2.69 Å)", "P2": "3 P (2 at 2.20 and 1 at 2.24 Å) and 1 Ag at 2.50 Å"}, "lowest_mixture_of_other_formulas": [{"formula": "Ag3P11", "space_group": "Cm", "share_of_atoms": 0.849, "formation_energy_eV_per_atom": -0.06, "structure_is_from": "the Materials Project"}, {"formula": "Ag", "share_of_atoms": 0.151}], "energy_above_that_mixture_meV_per_atom": 0}, "measured": ["Measured at an unlisted temperature: a = 6.217 Å, b = 5.059 Å, c = 7.806 Å and β = 113.48° (Zeitschrift für anorganische und allgemeine Chemie, 1982; COD 1509504). The relaxed volume is 0.9% larger. In the measured cell, the relaxed fractional coordinates put every atom within 0.04 Å of its measured place.", "Measured: density 5.01 g/cm³.", "Measured: formation enthalpy -11 kcal/mol (298 K).", "Measured: formation enthalpy -43.3 kJ/mol (298.15 K).", "Measured: formation enthalpy -44.3 kJ/mol.", "Measured: volume 18.76 Å³/atom (diffraction)."], "notes_on_the_results": {"notes": ["Through its 4 P, Ag shares an edge with 1 Ag, and corners with 4 Ag (Ag–P–Ag 84 to 146°).", "The relaxed crystal is itself among the listed phases, one from the Materials Project, and the Materials Project or the COD lists a sample in its space group.", "No moments survive from a start with parallel spins.", "The band gap is indirect, from the zone-boundary point k = (0.5, 0, 0) to a point near k = (0.08, 0, 0.2). The least direct gap lies at the zone-boundary point k = (0.5, 0, 0). Here k is in the reciprocal axes of the conventional cell.", "At its size, the gap in r²SCAN is typically 20 to 40% too narrow, by our tests, and can be under half the real one."]}, "run_times": {"relaxation_and_ground_state": ["r²SCAN single point, 2 runs (12 atoms): 11 s (40 k-points, spin-polarised) and 16 s (200 k-points) on 4 vCPUs (AMD EPYC).", "r²SCAN relaxation (12 atoms, 40 k-points, 7 steps): 15 s on 4 vCPUs (AMD EPYC).", "r²SCAN single point with band energies (12 atoms, 96 k-points, bands at 182 k-points): 10 s on 16 vCPUs (Intel Xeon).", "r²SCAN single point with band energies, 2 runs (12 atoms, 96 k-points): 14 s (bands at 27 k-points) and 14 s (bands at 20 k-points) on 4 vCPUs (AMD EPYC).", "Together these used 7.3 vCPU-minutes."]}}